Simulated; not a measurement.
{"formula": "SrPdCu", "space_group": "Imma", "property": "orbital make-up of the electronic states", "method": {"name": "r²SCAN, with Löwdin's projections of the states", "program": "our DFT code", "known_error": "In our tests on 61 crystals, our DFT code and VASP agreed within 0.05 eV on a centre and 1 point on a share nine times in ten, but another choice of orbitals often changes a share by 10 to 60% of itself, and typically moves a centre by 0.1 eV, or by 0.3 for an early metal's d and 0.7 for a metal's p."}, "notes": ["Our DFT code projects the states on free atoms' orbitals, made orthogonal by Löwdin's method, and our own script averages over energy, so counts and shares are approximate.", "A shell's centre is the mean energy of the middle 80% of its filled states, over all its element's atoms, and its marks are the means around their 10% and 90% points. Its count includes its share of the bonds, so a formally empty shell has one too.", "Energies are from the Fermi level, and states are counted down to −12 eV. A shell may have gaps between its marks, so its centre is a mean and needn't be a level. Weight in a distant band can pull a mark far out, and the centre too.", "Densities of states are of both spins, and are converged to about 5%, except beside narrow peaks and in dips. Those at the Fermi level are averaged over about 0.1 eV, so beside a steep edge they take in its tail.", "The empty d shell of Sr is projected on for the shares, and not for the counts.", "The d shell of Sr is wide enough to take in part of the neighbours' states, so its weight at the Fermi level can be too high."], "caution": "Some of these results are doubtful; see the notes after them.", "values": {"filled_shells": {"Pd 4d": {"electrons_per_atom": 9.6, "centre_eV": -3.13, "lower_mark_eV": -4.2, "upper_mark_eV": -1.9}, "Cu 3d": {"electrons_per_atom": 9.8, "centre_eV": -2.95, "lower_mark_eV": -3.8, "upper_mark_eV": -2.1}}, "states_at_the_fermi_level_per_eV_per_atom": 0.25, "mean_states_per_eV_per_atom_in_ranges_from_the_fermi_level": {"−1.5 to 0 eV": 0.31, "−0.3 to 0 eV": 0.25, "0 to 0.3 eV": 0.31, "0 to 1.5 eV": 0.54}, "shares_at_the_fermi_level_percent": {"Sr 4d": 36, "Pd 4d": 11, "Cu 3d": 6, "the rest": 47}, "states_at_the_fermi_level_per_eV_per_atom_of_its_element": {"Sr 4d": 0.28, "Pd 4d": 0.082, "Cu 3d": 0.047}}, "structure": {"cell": {"a": 5.289, "b": 5.71, "c": 7.712}, "sites": [["Sr", "4e", 0, 0.25, 0.6229], ["Pd", "4a", 0, 0, 0], ["Cu", "4c", 0.25, 0.25, 0.25]], "relaxed_in": "r²SCAN", "starting_structure": "a calculated one from the Alexandria database"}, "ground_state": {"method": "r²SCAN", "program": "our DFT code", "energy_above_hull_meV_per_atom": 45, "magnetic_order": "none"}, "notes_on_the_results": {"notes": ["Within 1.5 eV of the Fermi level the density of states, per eV and atom and averaged over about 0.1 eV, is highest (0.68) at +1.10 eV. Within 1.5 eV of the Fermi level it is lowest (0.16) at −1.15 eV.", "The rest of the states lies in shells that aren't named, such as most elements' outer s, or in no orbital, as between the atoms. At the Fermi level it is so large that the named shells are a poor description. Most metals' empty p shells aren't projected on, so their neighbours' counts and shares take in part of that weight."]}, "run_times": {"this_property": ["Our DFT code, r²SCAN single point with density of states, 2 runs (6 atoms, 8×8×8 k-mesh, 15×15×15 k-mesh for the density of states): 23 to 31 s each on 16 vCPUs (Intel Xeon).", "Of these, the runs added for the analysis of the shells (methods run: r²SCAN) used 6.1 vCPU-minutes.", "Of these, the runs added for the analysis of the Fermi level (methods run: r²SCAN) used 8.3 vCPU-minutes.", "A calculation may also rest on runs that weren't added for it."]}}